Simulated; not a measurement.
{"formula": "LaAuO3", "space_group": "Pbcm", "property": "surface energy and band edges", "of": {"face": "(1 0 0)", "termination": "LaO2, with O at 0.37 Å beneath it as cut"}, "method": {"name": "r²SCAN on a slab, with HSE06 for the band edges that are marked so", "program": "dft", "known_error": "In our tests on ten faces, ionisation energies were on average 0.4 eV off in HSE06 and 0.8 in r²SCAN, and up to 1.1 and 1.7 too low (MgO), and seven faces' affinities 0.3 and 0.4 eV off on average, and up to 0.9 and 1.2; the surface energy is untested."}, "notes": ["The band edges are the crystal's own, and leave out the face's states in the gap.", "The cut breaks 10.7 La–O (2.43 Å) bonds per nm², for the two new faces together.", "The slab is bare and stoichiometric. A learned potential (PET-OMat) chose its cut and starting positions, from which r²SCAN relaxed it, with its middle held. A reconstruction may have been missed.", "The values leave out spin–orbit coupling.", "The remaining notes are on the crystal's structure and ground state.", "In our tests on compounds of Rh, Ir, Pd, Pt or Au with oxygen or a halogen, the gap in r²SCAN was typically 30 to 50% narrower than HSE06's, which may itself be too wide."], "caution": "Some of these results are doubtful; see the notes after them.", "structure": {"cell": {"a": 4.045, "b": 13.111, "c": 5.705}, "sites": [["La", "4d", 0.235, 0.0818, 0.25], ["Au", "4d", 0.428, 0.8295, 0.25], ["O", "4c", 0.3311, 0.25, 0], ["O", "8e", 0.2438, 0.5795, 0.5061]], "relaxed_in": "r²SCAN", "starting_structure": "a measured one from the Crystallography Open Database", "slab": {"atoms": 100, "thickness_A": 20.2, "surface_cell": {"a": 5.71, "b": 13.11, "gamma": 90.0}}}, "values": {"surface_energy_J_per_m2": 0.83, "ionisation_energy_eV": 5.27, "electron_affinity_eV": 3.02, "ionisation_energy_hse06_eV": 6.05, "electron_affinity_hse06_eV": 2.54, "gap_at_face_eV": 1.75, "filled_surface_states_above_valence_top_eV": 0.29, "empty_surface_states_below_conduction_bottom_eV": 0.21, "tensile_surface_stress_averaged_over_directions_N_per_m": 0.0, "outer_atoms_move_out_from_slab_middle_A": {"O": -0.1, "La": -0.22}}, "ground_state": {"method": "r²SCAN", "program": "dft", "energy_above_hull_meV_per_atom": 0, "magnetic_order": "none"}, "notes_on_the_results": {"notes": ["Those differ slightly, which adds to the error of any difference between the runs, and can by itself fail a check."]}, "run_times": {"this_property": ["The learned potential PET-OMat, first guess at the structure, which DFT may not use (20 atoms): 10 s on 4 vCPUs (AMD EPYC).", "The learned potential PET-OMat, screening and relaxations of candidate slabs, 3 runs (at most 128 atoms): from 51 s (1 face) to 10 min (14 faces) on 16 vCPUs (AMD EPYC), summing to 13 min.", "r²SCAN relaxation in a fixed cell, 2 runs (cell with vacuum): 22 s (20 atoms, 12 k-points, 5 steps) and 92 s (60 atoms, 6 k-points, 7 steps) on 4 vCPUs (Intel Xeon 6975P-C).", "r²SCAN relaxation in a fixed cell, 4 runs (cell with vacuum): from 21 s (40 atoms, 12 k-points, 4 steps) to 1.9 min (100 atoms, 6 k-points, 7 steps) on 16 vCPUs, summing to 4.1 min.", "r²SCAN single point, 8 runs: from 13 s (20 atoms, 9 k-points, cell with vacuum) to 5.1 min (60 atoms, 8 k-points, cell with vacuum) on 4 vCPUs, summing to 9.3 min.", "r²SCAN single point, 4 runs (cell with vacuum): from 17 s (40 atoms, 20 k-points) to 78 s (100 atoms, 8 k-points) on 16 vCPUs (AMD EPYC), summing to 3.0 min.", "r²SCAN single point with band energies, 3 runs (cell with vacuum): from 40 s (40 atoms, 20 k-points, bands at 33 k-points) to 2.1 min (100 atoms, 8 k-points, bands at 18 k-points) on 16 vCPUs (AMD EPYC), summing to 4.9 min.", "r²SCAN single point with band energies, 2 runs (20 atoms, bands at 1 k-point): 16 s (30 k-points) and 17 s (32 k-points) on 4 vCPUs (AMD EPYC).", "HSE06 single point with band energies (20 atoms, 32 k-points, bands at 5 k-points): 40 s on 16 vCPUs (AMD EPYC).", "HSE06 single point, 2 runs (cell with vacuum): 1.8 min (20 atoms, 9 k-points) and 22 min (60 atoms, 3 k-points) on 16 vCPUs (AMD EPYC).", "HSE06 single point (60 atoms, 3 k-points, cell with vacuum): 62 s on 16 vCPUs (AMD EPYC).", "Together these used 14 vCPU-hours.", "These runs were for 3 cuts of its faces together."]}}